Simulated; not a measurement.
{"formula": "Ag2CuNiO4", "space_group": "P2/m", "property": "magnetic ground state among collinear orders", "method": {"name": "r²SCAN+U (U = 2.4 eV on Ni)", "program": "dft", "known_error": "On oxides and halides with a U in our tests, it told rightly whether a magnet has a net moment or is an antiferromagnet in 158 of 184, missed measured ordered moments by 0.3 μB on average, and gave an order to 10 of 11 that really have none. Its competing phases and elements may have used any of our builds. Put on one zero, their energies agreed within 0.13 meV per atom in nine of ten, but about one magnetic run in fifty ended in another state."}, "notes": ["The moments are spins alone, and a site's is that within a sphere whose radius is about 0.4 of its atom's shortest bond.", "A label such as Ag1 counts that element's sites, in the structure's order.", "Moments that are too large can reverse the polarisation's sign, as they do in iron.", "r²SCAN binds monovalent Cu in oxides too weakly against divalent Cu and the metal, by about 0.1 eV for each Cu atom in our test against measurement. So it makes Cu₂O unstable against CuO and Cu, though the real one is stable."], "caution": "Some of these results are doubtful; see the notes after them.", "structure": {"cell": {"a": 5.134, "b": 2.954, "c": 6.346, "beta": 105.41}, "sites": [["Ag", "1a", 0, 0, 0], ["Ag", "1e", 0.5, 0.5, 0], ["Cu", "1f", 0, 0.5, 0.5], ["Ni", "1g", 0.5, 0, 0.5], ["O", "2m", 0.1159, 0, 0.3364], ["O", "2n", 0.3886, 0.5, 0.6631]], "relaxed_in": "r²SCAN+U (U = 2.4 eV on Ni)", "starting_structure": "a calculated one, made by putting other elements into a structure from the Materials Project or the Crystallography Open Database and relaxing it with the learned potential PET-OMat"}, "values": {"magnetic_order": "ferrimagnetic", "kind_of_order_is_decided_in_this_method": true, "net_moment_μB_per_formula_unit": 0.97, "magnetisation_T": 0.12, "site_moments_μB": {"Ag1": 0.08, "Ag2": 0.09, "Cu": 0.98, "Ni": -1.26, "O1": 0.33, "O2": 0.23}, "spin_polarisation_at_fermi_level_percent": -72, "list_of_orders": [{"order": "the ground state's order (spins opposed in all of the Cu–Ni pairs at 2.95 Å, all at 6.36 Å and none of the Cu–Cu pairs at 6.37 Å)", "energy_meV_per_magnetic_atom": -47}, {"order": "spins opposed in none of the Cu–Ni pairs at 2.95 Å, all at 6.36 Å and all of the Cu–Cu pairs at 6.37 Å", "energy_meV_per_magnetic_atom": -1.9}, {"order": "spins opposed in half of the Cu–Ni pairs at 2.95 Å, half at 6.36 Å and all of the Cu–Cu pairs at 6.37 Å", "energy_meV_per_magnetic_atom": -0.1}, {"order": "parallel spins", "energy_meV_per_magnetic_atom": 0}]}, "ground_state": {"method": "r²SCAN+U", "program": "dft", "energy_above_hull_meV_per_atom": 2}, "notes_on_the_results": {"notes": ["By their coarse meshes of k-points, the list's energies can be several meV off.", "The polarisation is averaged over about 0.1 eV, and is negative since it favours the minority spin.", "Spins are opposed in all of the Cu–Ni pairs at 2.96 Å.", "This is the lowest state found from 13 collinear starts. The list's distances and energies, per Cu or Ni atom, are from rougher runs with fewer k-points, on the structure relaxed from parallel spins. With the two compared states relaxed and with the full k-points, this state lies 48 meV per Cu or Ni atom below parallel spins. The list leaves out further states, from +4.4 up.", "The electrons with a U may settle in several states, and this is the lowest that a search found in this cell.", "It isn't a half-metal: the majority spin has a gap of 1.80 eV, but the Fermi level lies 0.12 eV below it.", "The crystal comes out as a metal with its U, which suits insulators: a U favours moments, and an order of charges or orbitals that would open a gap can be missed."]}}